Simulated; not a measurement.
{"formula": "BaNpTiO6", "space_group": "P-31c", "property": "Mössbauer parameters", "of": {"nucleus": "237Np"}, "method": {"name": "r²SCAN", "program": "dft", "known_error": "In our tests its isomer shifts missed 6 measured ones by 6 mm/s on average, of a range of 92."}, "notes": ["The parameters are for atoms at rest. They are calculated with harder PAW data than usual. Velocities are for the γ ray of 59.54 keV. They are calculated without the U, on the structure and in the magnetic order that r²SCAN+U gave. The coupling is eQVzz, for the ground level's tabulated quadrupole moment Q of +3886 mb (Stone, IAEA, INDC(NDS)-0833, 2021).", "The isomer shift is against NpAl₂, from the density at the nucleus by a straight line that is fitted to the measured shifts of 6 sites. So few sites, of which only one is in a metal, make the known error itself unsure. The one of Np(VI) was missed by 16 mm/s when it was left out of the fit. We haven't compared this nucleus's calculated couplings with measured ones.", "Spin–orbit coupling is left out, which can move the gradients at and beside Np. In our tests it moved some heavy elements' by next to nothing, and Bi's in Bi₂Se₃ by over half.", "The gradients are those of the magnetic state, whose order, uneven filling of the orbitals or slight distortion can give a site a gradient or an asymmetry that the structure's symmetry forbids.", "The line was fitted to shifts from −57 to +35 mm/s, so one outside that range may be further off.", "The remaining notes are on the crystal's structure and ground state.", "The ground state's moments on neptunium are the spins alone, without the orbital moments that spin–orbit coupling brings. The real moments on neptunium, and their order, may be quite different, or they may vanish.", "With spin–orbit coupling a gap in r²SCAN+U is usually too narrow, so it needn't be nearer the real one than the gap without.", "r²SCAN+U can choose the wrong magnetic order, or give one to a crystal that really has none."], "caution": "The crystal's structure or ground state is in some doubt; see the notes after the results.", "structure": {"cell": {"a": 5.439, "c": 11.34}, "sites": [["Ba", "2b", 0, 0, 0], ["Np", "2c", "1/3", "2/3", 0.25], ["Ti", "2d", "2/3", "1/3", 0.25], ["O", "12i", 0.0118, 0.3874, 0.6538]], "relaxed_in": "r²SCAN+U (U = 1 eV on Np and 1.4 eV on Ti)", "starting_structure": "a calculated one from the Alexandria database"}, "values": {"sites": {"Np": {"isomer_shift_mm_per_s": -60, "quadrupole_coupling_mm_per_s": null}}}, "ground_state": {"method": "r²SCAN+U", "program": "dft", "energy_above_hull_meV_per_atom": 49, "magnetic_order": "ferromagnetic", "kind_of_order_is_decided_in_this_method": false}, "notes_on_the_results": {"notes": ["At Np the calculation gives a quadrupole coupling eQVzz of +66.47 mm/s, from Vzz = +34.0 along c and η = 0, with Vzz in 10²¹ V/m².", "No quadrupole coupling is given as a value, since the f shell may be partly filled, and this calculation can't be relied on for which of its orbitals are filled.", "No hyperfine field is given, since at Np it usually comes mostly from the 5f electrons' orbital moment, which needs spin–orbit coupling.", "The remaining notes are on the crystal's structure and ground state.", "The magnetic order is undecided, since the lowest states are too close to rank with confidence.", "The gap depends on the order: in r²SCAN+U and on the same k-points, another state, with opposed spins and no net moment, has a gap that is 0.13 eV wider.", "The electrons with a U may settle in several states, and this is the lowest that a search found in this cell."]}, "run_times": {"this_property": ["r²SCAN single point (18 atoms, 48 k-points, spin-polarised): 35 s on 4 vCPUs (Intel Xeon).", "r²SCAN single point (18 atoms, 196 k-points, spin-polarised): 26 s on 16 vCPUs (Intel Xeon).", "r²SCAN single point with electric field gradients (18 atoms, 196 k-points, spin-polarised, 800 eV cutoff): 38 s on 16 vCPUs (AMD EPYC).", "Together these used 19 vCPU-minutes."]}}